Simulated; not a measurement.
{"formula": "Ge2TeSe", "space_group": "Pmc2_1", "property": "Seebeck coefficient against doping and temperature", "of": {"carriers": "electrons"}, "method": {"name": "Boltzmann equation at a constant relaxation time, on HSE06's bands with spin–orbit coupling, as our own script fitted them to its levels and r²SCAN's", "program": "The DFT code and BoltzTraP2 26.3.1", "known_error": "In our tests on 16 doped crystals with gaps under 1 eV in r²SCAN, it missed 66 measured coefficients by 20 μV/K in the median, and nine in ten by under 70. Our checks add no k-points between the lines that a note describes, so a value can occasionally be off by several times what they show, above all where many bands cross near an edge, as in a supercell."}, "notes": ["Each mass is that of one parabolic band with as many electrons and the same conductivity or Seebeck coefficient. Those are of the electrons alone, and count the undoped crystal's own among them.", "The values without an axis are for grains of all orientations side by side.", "While one sign of carrier conducts, the coefficient depends on how the relaxation time changes with energy, and not on its length. The second set of values has scattering in proportion to the density of states, which in doped crystals missed measurements by more, nearly always falling short, and sometimes had the wrong sign.", "Doping only moves the Fermi level in the static crystal's bands, which is crude at 10²¹ per cm³. Phonon drag and polarons are left out, and whether the crystal can be so doped or so heated isn't calculated."], "caution": "Some of these results are doubtful; see the notes after them.", "values": {"net_doping_per_cm3": [1e+18, 1e+19, 1e+20, 1e+21], "seebeck_coefficient_microvolt_per_K": {"300 K": [-428, -239, -80, -34], "600 K": [-119, -312, -148, -67], "900 K": [57, -115, -202, -100]}, "seebeck_coefficient_with_scattering_by_density_of_states_microvolt_per_K": {"300 K": [-351, -172, -48, 2], "600 K": [-176, -255, -97, -6], "900 K": [-65, -161, -134, -18]}, "seebeck_coefficient_by_axis_microvolt_per_K": {"a": {"300 K": [-414, -225, -65, -37], "600 K": [-79, -293, -134, -70], "900 K": [98, -74, -190, -101]}, "b": {"300 K": [-440, -250, -90, -32], "600 K": [-122, -327, -162, -66], "900 K": [69, -115, -216, -100]}, "c": {"300 K": [-461, -269, -99, -30], "600 K": [-249, -339, -158, -62], "900 K": [-122, -236, -204, -98]}}, "conductivity_over_relaxation_time_1e18_per_ohm_m_s": {"300 K": [0.12, 1.2, 10, 69], "600 K": [0.26, 1.0, 9.0, 67], "900 K": [1.6, 1.8, 8.4, 65]}, "conductivity_over_relaxation_time_by_axis_1e18_per_ohm_m_s": {"a": {"300 K": [0.21, 2.0, 14, 89], "600 K": [0.41, 1.6, 12, 87], "900 K": [2.5, 2.6, 11, 84]}, "b": {"300 K": [0.099, 0.99, 9.5, 82], "600 K": [0.24, 0.96, 9.0, 80], "900 K": [1.6, 1.8, 8.8, 77]}, "c": {"300 K": [0.051, 0.53, 6.0, 34], "600 K": [0.12, 0.56, 5.5, 35], "900 K": [0.68, 0.88, 5.1, 35]}}, "undoped_seebeck_coefficient_microvolt_per_K": {"300 K": 70, "600 K": 77, "900 K": 79}, "undoped_seebeck_coefficient_with_scattering_by_density_of_states_microvolt_per_K": {"300 K": null, "600 K": -36, "900 K": -50}, "undoped_seebeck_coefficient_by_axis_microvolt_per_K": {"a": {"300 K": 67, "600 K": 116, "900 K": 119}, "b": {"300 K": null, "600 K": 83, "900 K": 92}, "c": {"300 K": 119, "600 K": -82, "900 K": -104}}, "undoped_conductivity_over_relaxation_time_1e18_per_ohm_m_s": {"300 K": 0.0019, "600 K": 0.24, "900 K": 1.6}, "undoped_conductivity_over_relaxation_time_by_axis_1e18_per_ohm_m_s": {"a": {"300 K": 0.0032, "600 K": 0.4, "900 K": 2.5}, "b": {"300 K": 0.0015, "600 K": 0.22, "900 K": 1.6}, "c": {"300 K": 0.0009, "600 K": 0.1, "900 K": 0.66}}, "undoped_carriers_of_each_sign_per_cm3": {"300 K": 7400000000000000.0, "600 K": 1.1e+18, "900 K": 8.1e+18}, "fermi_level_above_the_conduction_band_bottom_eV": {"300 K": [-0.06, 0.01, 0.12, 0.43], "600 K": [-0.15, -0.06, 0.09, 0.41], "900 K": [-0.16, -0.12, 0.05, 0.39]}, "conductivity_mass_in_electron_masses": {"300 K": [0.24, 0.24, 0.28, 0.41], "600 K": [0.28, 0.28, 0.31, 0.42], "900 K": [0.32, 0.32, 0.34, 0.43]}, "seebeck_mass_in_electron_masses": {"300 K": [0.6, 0.62, 0.6, 1.1], "600 K": [0.63, 0.63, 0.65, 1.1], "900 K": [0.7, 0.7, 0.74, 1.2]}, "highest_power_factor_over_relaxation_time_1e10_W_per_m_K2_s": {"300 K": 8.4, "600 K": 30, "900 K": 65}, "doping_at_that_power_factor_per_cm3": {"300 K": 4e+19, "600 K": 1e+21, "900 K": 1e+21}, "seebeck_coefficient_at_that_power_factor_microvolt_per_K": {"300 K": -146, "600 K": -67, "900 K": -100}, "with_a_coefficient_of_at_least_100_microvolt_per_K": {"highest_power_factor_over_relaxation_time_1e10_W_per_m_K2_s": {"600 K": 20}, "doping_at_that_power_factor_per_cm3": {"600 K": 3e+20}, "seebeck_coefficient_at_that_power_factor_microvolt_per_K": {"600 K": -101}}, "gap_of_these_bands_eV": 0.36}, "structure": {"cell": {"a": 4.072, "b": 4.213, "c": 11.829}, "sites": [["Ge", "2a", 0, 0.0604, 0], ["Ge", "2b", 0.5, 0.4622, 0.2355], ["Te", "2a", 0, 0.0589, 0.7636], ["Se", "2b", 0.5, 0.4644, 0.0196]], "relaxed_in": "r²SCAN+rVV10", "starting_structure": "a calculated one from the Alexandria database"}, "ground_state": {"method": "r²SCAN+rVV10", "program": "dft", "energy_above_hull_meV_per_atom": 66, "magnetic_order": "none"}, "notes_on_the_results": {"notes": ["The bands are r²SCAN's, corrected by a fit to HSE06's own levels at 52 k-points. Near the edges the fit misses a point that is left out of it by about 10 meV, on average.", "The bands have a gap of 0.36 eV, against a gap of 0.24 eV in r²SCAN with spin–orbit coupling. HSE06 was made self-consistent on a thin k-mesh, which can widen a narrow gap by about 0.05 eV.", "Within 0.3 eV of their bottom, the conduction bands have minima at a point near k = (0.05, 0.5, 0) (2 valleys, in one spin–orbit branch), at a point near k = (0.5, 0.02, 0) (2 valleys, in one spin–orbit branch, 0.01 eV higher), at a point near k = (0.05, 0.5, 0) (2 valleys, in one spin–orbit branch, 0.05 eV higher) and at the zone-boundary point k = (0.5, 0, 0) (one valley, 0.22 eV higher). Here k is in the reciprocal axes of the conventional cell. Valleys with a barrier of under 15 meV between them count as one. Where the coupling parts the spins, a valley that is named for a point may lie beside it. Where two bands cross, the interpolation can make the crossing look like a valley.", "The sums count the calculated bands' states within 1.2 eV of the band edges, with BoltzTraP2's limit on the Fermi function's argument (fd._FD_XMAX) set to 60. For the second set, our script finds the mean squared velocity at each energy in bins of 0.005 meV, on up to eight randomly shifted k-meshes.", "BoltzTraP2 interpolated the bands from 1,908 k-points that symmetry leaves distinct, and misses further points near the edges by about 1 meV. The crystal's lattice planes lie up to 11.8 Å apart, so each k-point near a band edge was put on a line of 16 across the zone, at right angles to those planes. As a check, the sums were repeated with lines of half as many, and with a Fourier series that is smoother from one line to the next, each time with other random shifts. That changes the given tables of Seebeck coefficients and conductivities by 5% or less, with a coefficient's size taken as at least 86 μV/K and at most 500. Any that it changes by over 5%, or doesn't give, is null, as is an axis's coefficient wherever its conductivity is. So is any mass or power factor that rests on one, or itself changes by over 10%, or whose best doping isn't settled.", "The undoped crystal's own electrons and holes change the coefficient by 10 μV/K or more up to 10¹⁹ per cm³ at 600 K and up to 10¹⁹ at 900 K, and the second set's often at heavier doping and lower temperature too. Those values, of which some even have their sign reversed, hang on the gap, and on giving electrons and holes the same relaxation time.", "The undoped values hang on the gap, and the coefficient above all on the assumption that electrons and holes have the same relaxation time. At 600 and 900 K the two sets disagree even in its sign, so the bands alone don't settle it. At 300 K they hold only for a perfect crystal, since a real one's defects can outnumber so few carriers.", "The highest power factor is sought among the dopings of 10¹⁷ to 10²¹ per cm³ that give the coefficient the carriers' own sign, and leave the Fermi level within 0.5 eV of the gap. At 600 and 900 K it is still rising at one of those limits. At 600 K its coefficient is under 100 μV/K in size, so the carriers' own conduction of heat would leave a poor thermoelectric.", "The remaining notes are on the crystal's structure and ground state.", "In r²SCAN+rVV10, a gap as narrow as this crystal's is often half the real one, or less."]}, "run_times": {"this_property": ["r²SCAN single point, 2 runs (8 atoms): 8 s (50 k-points) and 15 s (196 k-points) on 4 vCPUs (Intel Xeon).", "r²SCAN single point with band energies (8 atoms, 120 k-points, bands at 145 k-points): 14 s on 16 vCPUs (AMD EPYC).", "r²SCAN single point with band energies, 4 runs (8 atoms, 120 k-points): from 12 s (bands at 25 k-points) to 17 s (bands at 52 k-points) on 4 vCPUs (Intel Xeon), summing to 57 s.", "r²SCAN+SOC single point with band energies, 12 runs (8 atoms, 100 k-points): from 12 s (bands at 8 k-points) to 41 s (bands at 83 k-points) on 16 vCPUs (AMD EPYC), summing to 5.9 min.", "Gaussian-process model of a hybrid's correction to the bands, 4 runs: 4 to 7 s each on 4 vCPUs (AMD EPYC), summing to 23 s.", "HSE06+SOC single point with band energies, 3 runs (8 atoms, 18 k-points, light settings): from 2.2 min (bands at 13 k-points) to 2.4 min (bands at 18 k-points) on 16 vCPUs (AMD EPYC), summing to 6.9 min.", "r²SCAN+SOC single point with band energies, 11 runs (8 atoms, 100 k-points, bands at 111 k-points): 38 to 91 s each on 16 vCPUs (Intel Xeon), summing to 13 min.", "BoltzTraP2, band interpolation and Boltzmann transport, 3 runs (8 atoms, 20 bands): from 88 s to 2.0 min (both of those: 1,908 irreducible k-points) on 4 vCPUs, summing to 5.0 min.", "BoltzTraP2, band interpolation and search for valleys (8 atoms, 20 bands, 693 irreducible k-points): 27 s on 4 vCPUs (Intel Xeon).", "Together these used 7.4 vCPU-hours."]}}